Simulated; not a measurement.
{"formula": "Cs2RbK3Br6", "space_group": "C2/m", "property": "band gap", "method": {"name": "HSE06, without phonons or spin–orbit coupling, but for the values that name the coupling", "program": "dft"}, "notes": ["The change that spin–orbit coupling makes to the gap is from HSE06 made self-consistent with it."], "structure": {"cell": {"a": 21.093, "b": 4.79, "c": 9.708, "beta": 104.15}, "sites": [["Cs", "4i", 0.3334, 0, 0.6654], ["Rb", "2a", 0, 0, 0], ["K", "2c", 0, 0, 0.5], ["K", "4i", 0.333, 0, 0.1633], ["Br", "4i", 0.1598, 0, 0.6019], ["Br", "4i", 0.1692, 0, 0.0672], ["Br", "4i", 0.4939, 0, 0.254]], "relaxed_in": "r²SCAN+rVV10", "starting_structure": "a calculated one from the Alexandria database"}, "values": {"band_gap_eV": 5.54, "gap_type": "direct", "valence_top_at": "Γ", "conduction_bottom_at": "Γ", "least_direct_gap_eV": 5.54, "band_gap_with_spin_orbit_eV": 5.37, "least_direct_gap_with_spin_orbit_eV": 5.37}, "ground_state": {"method": "r²SCAN+rVV10", "program": "dft", "energy_above_hull_meV_per_atom": 25, "band_gap_eV": 4.88, "magnetic_order": "none"}, "notes_on_the_results": {"on_the_method": {"known_error": "In our tests on ten ionic halides to which it gave 4 to 6 eV, HSE06 was 1.1 to 2.6 eV narrower than the measured band gap."}}, "run_times": {"this_property": ["HSE06 single point with band energies (12 atoms, 15 k-points, bands at 5 k-points): 11 s on 16 vCPUs (AMD EPYC).", "r²SCAN+SOC single point with band energies (12 atoms, 15 k-points, with a search for the band edges over many further k-points): 20 s on 16 vCPUs (Intel Xeon).", "HSE06+SOC single point (12 atoms, 15 k-points): 59 s on 16 vCPUs (Intel Xeon).", "r²SCAN single point, 2 runs (12 atoms): 5 s (24 k-points) and 12 s (96 k-points) on 4 vCPUs (AMD EPYC).", "r²SCAN single point with band energies (12 atoms, 24 k-points, bands at 74 k-points): 17 s on 16 vCPUs (Intel Xeon).", "r²SCAN single point with band energies (12 atoms, 24 k-points, bands at 5 k-points): 6 s on 4 vCPUs (AMD EPYC).", "Together these used 30 vCPU-minutes."]}}